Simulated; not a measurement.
{"formula": "Y2Sn5", "space_group": "Pmmn", "property": "phonon spectrum", "method": {"name": "harmonic phonons by finite displacements in r²SCAN", "program": "The DFT code for the forces and phonopy 4.13 for the interpolation, with our own scripts for the force constants and sums", "known_error": "In our tests on crystals that r²SCAN makes metals without moments, the entropy at 298 K was typically 2% from the measured one and at worst 13% too low (13 crystals), the highest optical frequency at Γ, without any longitudinal shift, typically 4% and at worst 14% (14), and the zone's boundary wasn't tested."}, "notes": ["The force constants are from frozen waves at 10 distinct wavevectors, on a superlattice that is at least 12 Å across. The softest waves were calculated again with more k-points.", "The electrons are smeared by 0.15 eV, which weakens any anomaly that comes from the Fermi surface.", "The sums over the modes are given whether or not the crystal survives to each temperature, and leave out anharmonicity, thermal expansion and the electrons' part.", "The k-points can move a metal's low modes far: in our tests a denser mesh raised one by half in one metal, and made a large imaginary one real in another.", "An instability that the Fermi surface causes between the calculated wavevectors could be missed, as could a weak one to a uniform strain.", "The Debye temperature is that of a Debye spectrum with the same mean frequency, and can lie far from the usual one, which rests on the sound waves.", "The dispersion's lines are in the reciprocal axes of the conventional cell, and run from Γ up to the wave that doubles the primitive cell. A point with * is interpolated, which is least sure for the lowest branches, and can make a real mode imaginary.", "Wavevectors q are in the reciprocal axes of the conventional cell.", "The values leave out spin–orbit coupling."], "caution": "The crystal's structure or ground state is in some doubt; see the notes after the results.", "structure": {"origin_choice": 2, "cell": {"a": 4.336, "b": 4.423, "c": 19.38}, "sites": [["Y", "2a", 0.25, 0.25, 0.1277], ["Y", "2b", 0.25, 0.75, 0.6977], ["Sn", "2a", 0.25, 0.25, 0.4261], ["Sn", "2a", 0.25, 0.25, 0.5753], ["Sn", "2a", 0.25, 0.25, 0.8409], ["Sn", "2b", 0.25, 0.75, 0.002], ["Sn", "2b", 0.25, 0.75, 0.2628]], "relaxed_in": "r²SCAN", "starting_structure": "a calculated one from the Materials Cloud three-dimensional crystals database, as copied in the data set Massive Atomic Diversity"}, "values": {"has_imaginary_modes": false, "highest_frequency_cm-1": 184, "optical_frequencies_at_gamma_cm-1": [35, 35, 37, 39, 53, 54, 55, 58, 58, 59, 72, 73, 75, 79, 81, 99, 102, 111, 112, 114, 116, 116, 117, 120, 122, 128, 134, 144, 146, 154, 155, 157, 158, 161, 169, 178, 179, 180, 180], "frequencies_at_zone_boundary_cm-1": {"q = (0, 0, 1/2)": [19, 20, 20, 21, 29, 33, 44, 44, 52, 54, 58, 58, 71, 72, 74, 74, 76, 83, 100, 102, 110, 112, 114, 115, 118, 119, 120, 122, 128, 132, 146, 150, 152, 156, 156, 159, 161, 171, 178, 179, 180, 180], "q = (1/2, 1/2, 1/2)": [39, 39, 52, 52, 58, 58, 64, 64, 65, 65, 71, 71, 74, 74, 85, 85, 88, 88, 97, 97, 107, 107, 110, 110, 110, 110, 112, 112, 141, 141, 149, 149, 151, 151, 164, 164, 165, 165, 171, 171, 184, 184], "q = (1/2, 1/2, 0)": [39, 39, 52, 52, 58, 58, 64, 64, 65, 65, 72, 72, 74, 74, 86, 86, 88, 88, 97, 97, 106, 106, 110, 110, 112, 112, 113, 113, 141, 141, 149, 149, 150, 150, 165, 165, 165, 165, 171, 171, 184, 184], "q = (0, 1/2, 0)": [50, 50, 66, 66, 79, 79, 93, 93, 96, 96, 98, 98, 99, 99, 99, 99, 101, 101, 106, 106, 117, 117, 120, 120, 130, 130, 134, 134, 139, 139, 142, 142, 146, 146, 148, 148, 152, 152, 155, 155, 163, 163], "q = (0, 1/2, 1/2)": [50, 50, 66, 66, 80, 80, 93, 93, 96, 96, 97, 97, 99, 99, 99, 99, 101, 101, 106, 106, 117, 117, 120, 120, 130, 130, 135, 135, 139, 139, 140, 140, 147, 147, 148, 148, 152, 152, 155, 155, 163, 163], "q = (1/2, 0, 1/2)": [62, 62, 69, 69, 75, 75, 82, 82, 93, 93, 98, 98, 100, 100, 101, 101, 102, 102, 106, 106, 109, 109, 111, 111, 130, 130, 133, 133, 139, 139, 142, 142, 151, 151, 151, 151, 154, 154, 155, 155, 163, 163], "q = (1/2, 0, 0)": [62, 62, 69, 69, 75, 75, 82, 82, 93, 93, 98, 98, 101, 101, 102, 102, 102, 102, 106, 106, 109, 109, 111, 111, 130, 130, 133, 133, 137, 137, 143, 143, 151, 151, 151, 151, 155, 155, 156, 156, 163, 163]}, "dispersion_cm-1": {"(ζ, 0, 0)": {"ζ = 0": [0, 0, 0, 35, 35, 37, 39, 53, 54, 55, 58, 58, 59, 72, 73, 75, 79, 81, 99, 102, 111, 112, 114, 116, 116, 117, 120, 122, 128, 134, 144, 146, 154, 155, 157, 158, 161, 169, 178, 179, 180, 180], "ζ = 1/4*": [39, 48, 50, 59, 66, 66, 66, 68, 76, 76, 77, 78, 79, 82, 88, 92, 95, 95, 105, 108, 110, 110, 111, 112, 115, 116, 117, 127, 132, 137, 142, 143, 151, 153, 153, 154, 156, 166, 168, 169, 171, 173], "ζ = 1/2": [62, 62, 69, 69, 75, 75, 82, 82, 93, 93, 98, 98, 101, 101, 102, 102, 102, 102, 106, 106, 109, 109, 111, 111, 130, 130, 133, 133, 137, 137, 143, 143, 151, 151, 151, 151, 155, 155, 156, 156, 163, 163]}, "(0, ζ, 0)": {"ζ = 0": [0, 0, 0, 35, 35, 37, 39, 53, 54, 55, 58, 58, 59, 72, 73, 75, 79, 81, 99, 102, 111, 112, 114, 116, 116, 117, 120, 122, 128, 134, 144, 146, 154, 155, 157, 158, 161, 169, 178, 179, 180, 180], "ζ = 1/4*": [39, 46, 48, 56, 64, 65, 66, 66, 72, 75, 75, 76, 79, 80, 84, 90, 97, 100, 105, 107, 107, 114, 115, 115, 124, 124, 127, 128, 129, 136, 143, 145, 149, 150, 150, 153, 158, 164, 171, 172, 172, 173], "ζ = 1/2": [50, 50, 66, 66, 79, 79, 93, 93, 96, 96, 98, 98, 99, 99, 99, 99, 101, 101, 106, 106, 117, 117, 120, 120, 130, 130, 134, 134, 139, 139, 142, 142, 146, 146, 148, 148, 152, 152, 155, 155, 163, 163]}, "(0, 0, ζ)": {"ζ = 0": [0, 0, 0, 35, 35, 37, 39, 53, 54, 55, 58, 58, 59, 72, 73, 75, 79, 81, 99, 102, 111, 112, 114, 116, 116, 117, 120, 122, 128, 134, 144, 146, 154, 155, 157, 158, 161, 169, 178, 179, 180, 180], "ζ = 1/4*": [10, 10, 16, 28, 29, 42, 42, 45, 53, 54, 58, 58, 66, 72, 74, 75, 78, 82, 99, 102, 111, 112, 114, 115, 118, 118, 120, 122, 128, 133, 145, 148, 153, 155, 157, 159, 161, 170, 178, 179, 180, 180], "ζ = 1/2": [19, 20, 20, 21, 29, 33, 44, 44, 52, 54, 58, 58, 71, 72, 74, 74, 76, 83, 100, 102, 110, 112, 114, 115, 118, 119, 120, 122, 128, 132, 146, 150, 152, 156, 156, 159, 161, 171, 178, 179, 180, 180]}}, "density_of_states": {"bin_width_cm-1": 10, "percent_of_modes": [0, 0, 0, 1, 3, 6, 6, 8, 8, 9, 11, 8, 6, 6, 9, 8, 7, 4, 1]}, "mean_frequency_cm-1": 111, "mean_frequency_by_element_cm-1": {"Y": 132, "Sn": 102}, "debye_temperature_of_the_mean_frequency_K": 212, "widest_gap_cm-1": 0, "zero_point_energy_meV_per_atom": 20.6, "vibrational_free_energy_meV_per_atom": {"50 K": 20, "100 K": 13, "200 K": -14, "298 K": -53, "600 K": -216, "1000 K": -493}, "vibrational_entropy_J_per_K_mol_atoms": {"50 K": 6.4, "100 K": 17.8, "200 K": 33.1, "298 K": 42.7, "600 K": 59.9, "1000 K": 72.6}, "isochoric_heat_capacity_J_per_K_mol_atoms": {"50 K": 12.0, "100 K": 20.0, "200 K": 23.5, "298 K": 24.3, "600 K": 24.8, "1000 K": 24.9}, "isochoric_specific_heat_at_298_K_J_per_g_K": 0.22, "mean_on_site_force_constant_N_per_m": {"Y": 97, "Sn": 82}, "rms_displacement_along_one_axis_at_298_K_Å": {"Y": 0.085, "Sn": 0.098}, "rms_displacement_along_one_axis_at_0_K_Å": {"Y": 0.04, "Sn": 0.04}, "rms_displacement_by_axis_at_298_K_Å": {"Y": {"a": 0.086, "b": 0.083, "c": 0.087}, "Sn": {"a": 0.093, "b": 0.096, "c": 0.104}}}, "ground_state": {"method": "r²SCAN", "program": "dft", "energy_above_hull_meV_per_atom": 0, "magnetic_order": "none"}, "notes_on_the_results": {"notes": ["The zone's boundary is listed only where a wave doubles the cell. The softest mode there has 75% of its kinetic energy on Sn and 25% on Y, and moves the atoms mostly along b. Sn moves furthest.", "The spectrum has no gap wider than 6 cm⁻¹.", "The remaining notes are on the crystal's structure and ground state.", "Learned potentials relaxed some other structures of this formula and put them higher, and DFT didn't calculate them, so one may still be lower."]}, "run_times": {"this_property": ["r²SCAN single point, 92 runs: from 16 s (14 atoms, 256 k-points) to 8.7 min (56 atoms, 64 k-points) on 16 vCPUs, summing to 3.3 h.", "phonopy, phonon spectrum and thermal properties from given force constants (14 atoms): 2 s on 4 vCPUs (AMD EPYC).", "phonopy, phonon density of states from given force constants (14 atoms): 2 s on 4 vCPUs (AMD EPYC).", "phonopy, phonon dispersion from given force constants (14 atoms): 2 s on 4 vCPUs (AMD EPYC).", "Together these used 53 vCPU-hours."]}}